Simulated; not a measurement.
{"formula": "ZrTi2Ga5", "space_group": "I4/mmm", "property": "electric field gradients and quadrupole couplings", "method": {"name": "r²SCAN", "program": "dft", "known_error": "In our tests on 74 crystals, 83 quadrupole couplings of various elements lay typically 10% from the measured ones, and within 25% four times in five, though small ones can be far off."}, "notes": ["The gradients are for atoms at rest. Vzz is the tensor's principal value of largest size. A coupling is the size of eQVzz/h, for the isotope's tabulated quadrupole moment Q (Stone, IAEA, INDC(NDS)-0833, 2021). A site's number counts its element's sites in the structure's order."], "caution": "Some of these results are doubtful; see the notes after them.", "values": {"sites": {"Zr": {"Vzz_1e21_V_per_m2": 0.63, "asymmetry": 0.0, "isotope": "91Zr", "quadrupole_coupling_size_MHz": 2.67, "highest_NQR_line_MHz": 0.801}, "Ti": {"Vzz_1e21_V_per_m2": 2.96, "asymmetry": 0.0, "isotope": "49Ti", "quadrupole_coupling_size_MHz": 17.7, "highest_NQR_line_MHz": 3.79}, "Ga1": {"Vzz_1e21_V_per_m2": 10.2, "asymmetry": 0.0, "Vzz_axis": "along c", "isotope": "69Ga", "quadrupole_coupling_size_MHz": 42.1, "highest_NQR_line_MHz": 21.1}, "Ga2": {"Vzz_1e21_V_per_m2": 5.37, "asymmetry": 0.8, "Vzz_axis": "at right angles to c", "isotope": "69Ga", "quadrupole_coupling_size_MHz": 22.2, "highest_NQR_line_MHz": 12.2}}}, "structure": {"cell": {"a": 3.964, "c": 16.522}, "sites": [["Zr", "2a", 0, 0, 0], ["Ti", "4e", 0, 0, 0.2427], ["Ga", "2b", 0, 0, 0.5], ["Ga", "8g", 0, 0.5, 0.1321]], "relaxed_in": "r²SCAN", "starting_structure": "a calculated one from the Alexandria database"}, "ground_state": {"method": "r²SCAN", "program": "dft", "energy_above_hull_meV_per_atom": 17, "magnetic_order": "none"}, "notes_on_the_results": {"notes": ["By Löwdin's projections, Ga1's p orbital along the axis of Vzz holds 0.53 electrons, and the two across it 0.75 each on average; Ga2's p orbital along the axis of Vzz holds 0.68 electrons, and the two across it 0.81 each on average. These counts move charge from anions to cations, so they compare only between sites with like neighbours, and to about 0.03 electron. In our tests such counts followed large changes of a gradient, but not always those of about 10%.", "At Zr and Ti, a coarser mesh of k-points may change the gradient by up to a quarter, or by 0.04 × 10²¹ V/m² where it is small."]}, "run_times": {"this_property": ["r²SCAN single point with electric field gradients (8 atoms, 3,087 k-points): 11 s on 16 vCPUs (AMD EPYC).", "r²SCAN single point with electric field gradients (8 atoms, 1,600 k-points): 27 s on 4 vCPUs (AMD EPYC).", "r²SCAN single point (8 atoms, 675 k-points): 17 s on 4 vCPUs (AMD EPYC).", "Together these used 5.9 vCPU-minutes."]}}